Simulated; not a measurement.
{"formula": "Cu2SiTe3", "space_group": "Cc", "property": "point defect", "of": {"defect": "interstitial Te"}, "method": {"name": "DD-RSH-CAM supercell at one k-point, with the atoms held where r²SCAN+rVV10 left them after a search in PBEsol, and corrected for its size", "program": "VASP 6.6.1, with our DFT code for the band gap and the permittivities, and pydefect 0.10.1 for the correction"}, "notes": ["Those differ slightly, which adds to the error of any difference between the runs, and can by itself fail a check.", "Charges from 0 to −2 were calculated, in a supercell of 48 atoms whose images lie 11.0 Å apart. There, at one mean-value k-point, away from Γ, VASP relaxed nine defect structures with PBEsol, and then, with r²SCAN+rVV10, the best at each charge that the defect held. A relaxation stops, often at its first step in the second functional, once it is predicted to gain under 4 meV more in the first or 8 meV in the second, and that gain is counted. One that runs out of steps may have up to 50 meV left. The size correction (after Kumagai and Oba) uses a static permittivity of 11.8 to 14.0 by axis, from our DFT code's perturbation theory with r²SCAN. That functional gives this crystal a direct gap of only 0.52 eV, so the permittivity is a rough one, from a coarse k-mesh that avoids the points of high symmetry.", "Only its likeliest places were calculated, so a lower one may have been missed. Only the nearest neighbours are listed, so longer bonds may be left out.", "The remaining notes are on the crystal's structure and ground state.", "The ground state's two gaps alone don't show whether spin–orbit coupling has inverted the bands.", "r²SCAN+rVV10 puts Cu's and Ag's filled d levels too high, so such a compound's gap is typically 0.6 to 1.1 eV too narrow, and can close.", "With spin–orbit coupling a gap in r²SCAN+rVV10 is usually too narrow, unless the bands are inverted, so it needn't be nearer the real one than the gap without."], "caution": "The crystal's structure or ground state is in some doubt; see the notes after the results.", "values": {"host_band_gap_eV": 0.94, "stable_charges": [0, -2], "further_charges_may_be_stable": true, "transition_levels": [{"charges": "0/-2", "above_valence_band_eV": 0.79, "below_conduction_band_eV": 0.15}]}, "structure": {"cell": {"a": 7.191, "b": 12.532, "c": 7.208, "beta": 108.97}, "sites": [["Cu", "4a", 0, 0.0851, 0], ["Cu", "4a", 0.0127, 0.2534, 0.5045], ["Si", "4a", 0.0219, 0.415, 0.0201], ["Te", "4a", 0.3799, 0.084, 0.1345], ["Te", "4a", 0.3858, 0.2481, 0.6329], ["Te", "4a", 0.391, 0.4151, 0.1265]], "relaxed_in": "r²SCAN+rVV10", "starting_structure": "a calculated one from the Materials Project"}, "ground_state": {"method": "r²SCAN+rVV10", "program": "our DFT code", "energy_above_hull_meV_per_atom": 21, "magnetic_order": "none"}, "notes_on_the_results": {"notes": ["VASP then ran DD-RSH-CAM on two of the defect's structures and on the perfect cell, with the atoms held. Those are the states that were stable in r²SCAN or might become so, and the hybrid hasn't tested any other charge. The valence-band top is the perfect cell's highest level, moved by r²SCAN's step from its k-point to the true top, and the gap of 0.9 eV is DD-RSH-CAM's by our DFT code. These values leave out spin–orbit coupling, which narrows the ground state's gap by 0.15 eV. DD-RSH-CAM's share of exact exchange falls from 100% at short range to 7% at long range, which is the inverse of the crystal's electronic permittivity, and is half way between at 0.4 Å. In our tests DD-RSH-CAM gives Cu₂O its measured gap, but makes those of CuCl, CuBr and CuI 0.5 to 0.8 eV too wide.", "As the Fermi level rises through the gap, the defect's charge goes from 0 to −2. (0/−2) lies 0.79 eV above the valence-band top and 0.15 eV below the conduction-band bottom. It takes more than one electron at once, and there the charge −1 lies at most 0.15 eV higher (which is what a free electron adds to the charge of 0), so the size of any negative U isn't known. No positive state was found to be stable in the gap.", "Counting from the valence-band top, the study from r²SCAN+rVV10's energies, in HSE06's gap of 0.9 eV, has (0/−2) at 0.76 eV. That puts (0/−2) 0.11 eV below HSE06's conduction-band bottom.", "At a charge of −2, it has 1 Si at 2.48 Å and 2 Cu at 2.58 Å, and one Te atom has moved 1.5 Å away from it. At a charge of 0, it has 1 Si at 2.48 Å, 1 Te at 2.70 Å and 2 Cu at 2.81 to 2.90 Å, and one Te atom has moved 1.1 Å away from it.", "At a charge of −2 at least one starting structure didn't settle, or rearranged the whole cell, and is left out. No run was made at a positive charge, since the search stops where PBEsol shows no level of the defect's own for more holes, so such a state isn't ruled out. That near the conduction-band bottom, and at so high a charge, (0/−2) may not lie in the gap at all, given the error of the correction for the cell's size.", "The remaining notes are on the crystal's structure and ground state.", "Only estimates put some other structures of this formula higher, so one may still be lower. They rest on stored DFT results in our DFT code's r²SCAN, shifted by a fit to the scale of our DFT code's r²SCAN+rVV10. Only the shift depends on structures that a learned potential relaxed."], "on_the_method": {"known_error": "This sort of defect wasn't checked systematically, but donors' levels deeper than 0.1 eV were 0.4 eV from measured ones on average, and anion vacancies' 0.2 eV."}}, "run_times": {"this_property": ["Our DFT code, r²SCAN DFPT permittivity and Born charges with their ground state (12 atoms, 135 k-points, further k-points of its own for the field's response): 14 min on 4 vCPUs (Intel Xeon 6975P-C).", "Our DFT code, RPA@r²SCAN dielectric matrix at one q-point with its ground state (12 atoms, 3 k-points, 1,281 empty bands, 150 eV screening cutoff): 45 s on 16 vCPUs (AMD EPYC).", "Our DFT code, DD-RSH-CAM single point, 2 runs (12 atoms, 60 k-points): 4.4 to 5.3 min each on 16 vCPUs.", "Our DFT code, DD-RSH-CAM's screened stand-in single point with band energies (12 atoms, 60 k-points, bands at 4 k-points): 7.4 min on 16 vCPUs (AMD EPYC).", "Our DFT code, r²SCAN single point (12 atoms, 36 k-points): 15 s on 4 vCPUs (Intel Xeon 6975P-C).", "Our DFT code, r²SCAN single point (12 atoms, 135 k-points): 18 s on 16 vCPUs (AMD EPYC).", "Our DFT code, r²SCAN single point with band energies (12 atoms, 80 k-points, bands at 146 k-points): 3 s on one H100 GPU.", "Our DFT code, r²SCAN single point with band energies (12 atoms, 80 k-points, bands at 37 k-points): 42 s on 4 vCPUs (Intel Xeon Platinum 8488C).", "Our DFT code, r²SCAN single point with band energies (12 atoms, 80 k-points, bands at 15 k-points): 9 s on 16 vCPUs (AMD EPYC).", "Our DFT code, HSE06 single point with band energies (12 atoms, 60 k-points, bands at 4 k-points): 4.3 min on 16 vCPUs (AMD EPYC).", "Our DFT code, HSE06 single point (12 atoms, 60 k-points): 3.3 min on 16 vCPUs (AMD EPYC).", "Our DFT code, r²SCAN single point with band energies (12 atoms, 4×4×4 k-mesh, bands at 4 k-points): 17 s on 4 vCPUs (Intel Xeon 6975P-C).", "Our DFT code, r²SCAN DFPT permittivity and Born charges with their ground state (12 atoms, 3×3×3 k-mesh): 14 min on 4 vCPUs (Intel Xeon 6975P-C).", "Our DFT code, r²SCAN DFPT Γ-point phonons with their ground state (12 atoms, 3×3×3 k-mesh): 40 min on 16 vCPUs (Intel Xeon).", "pydefect, finite-size charge corrections, 6 runs: 2 to 5 s each on 4 vCPUs, summing to 15 s.", "Its runs, timed or not, include those on the perfect crystal, and the semilocal search for the defect's structures."]}}